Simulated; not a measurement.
{"formula": "Cu2MoS4", "space_group": "P-42m", "property": "point defect", "of": {"defect": "Cl on S's site"}, "method": {"name": "r²SCAN+rVV10 supercell at one k-point, searched from several starting structures in PBEsol, corrected for its size, and set against HSE06's band edges", "program": "VASP 6.6.1, with our DFT code for the band edges and the permittivity, our DFT code for the search for higher spins, and pydefect 0.10.1 for the correction"}, "notes": ["Charges from +1 to −1 were calculated, in a supercell of 56 atoms whose images lie 10.7 Å apart. There, at one mean-value k-point, away from Γ, VASP relaxed eleven defect structures with PBEsol, and then, with r²SCAN+rVV10, the best at each charge that the defect held. A relaxation stops, often at its first step in the second functional, once it is predicted to gain under 4 meV more in the first or 8 meV in the second, and that gain is counted. One that runs out of steps may have up to 50 meV left. The size correction (after Kumagai and Oba) uses a static permittivity of 5.0 to 7.7 by axis.", "Only the nearest neighbours are listed, so longer bonds may be left out.", "The remaining notes are on the crystal's structure and ground state.", "r²SCAN+rVV10 puts Cu's and Ag's filled d levels too high, so such a compound's gap is typically 0.6 to 1.1 eV too narrow, and can close."], "caution": "Some of these results are doubtful; see the notes after them.", "values": {"host_band_gap_eV": 1.83, "stable_charges": [1, 0], "transition_levels": [{"charges": "+1/0", "above_valence_band_eV": 1.02, "below_conduction_band_eV": 0.8}], "formation_energy_with_fermi_level_at_valence_band_top_eV": {"+1": 0.18, "0": 1.2, "-1": 3.07}, "formation_energy_with_fermi_level_in_mid_gap_eV": 1.09, "growth_for_these_energies": {"favours_the_defect": "most", "chemical_potentials_from_elements_at_0_K_eV": {"Cl": -1.2, "S": -0.41}, "in_equilibrium_with": ["the phases into which the crystal would decompose, in its place", "Cl₂ gas at 1000 K and 1 bar", "solid CuS from our own calculations", "solid Cu₃S₂ (structure by analogy)"]}, "unpaired_electrons": {"+1": 0, "0": 1}, "capture_of_a_carrier": {"charge_before": 0, "captures": "hole", "zero_phonon_line_eV": 1.02, "relaxation_energy_eV": 0.12, "mean_phonon_energy_meV": 34, "huang_rhys_factor": null, "classical_barrier_to_nonradiative_capture_eV": null, "emission_peak_if_radiative_eV": 0.9, "emission_width_at_300_K_eV": 0.2}}, "structure": {"cell": {"a": 5.36, "c": 5.166}, "sites": [["Cu", "2e", 0.5, 0, 0], ["Mo", "1a", 0, 0, 0], ["S", "4n", 0.2404, 0.2404, 0.2494]], "relaxed_in": "r²SCAN+rVV10", "starting_structure": "a calculated one from the Alexandria database"}, "ground_state": {"method": "r²SCAN+rVV10", "program": "our DFT code", "energy_above_hull_meV_per_atom": 75, "magnetic_order": "none"}, "notes_on_the_results": {"notes": ["Aligned by the mean electrostatic potential, HSE06's valence-band top lies 0.49 eV below r²SCAN+rVV10's, and its conduction-band bottom 0.18 eV above r²SCAN+rVV10's, whose gap is 1.16 eV with the supercell's settings. Unless it is said below, a deep level stays put while those edges move, so its depth changes by that edge's shift.", "No negative state was found to be stable in the gap (though the crossing (0/−1) lies only 0.04 eV inside the conduction band).", "At a charge of +1, it has 1 Mo at 2.30 Å and 2 Cu at 2.46 Å, where S had 1 Mo at 2.23 Å and 2 Cu at 2.29 Å. At a charge of 0, with one unpaired electron and 71% of the atoms' spin on one Mo, it has 1 Mo at 2.33 Å and 1 Cu at 2.41 Å, where S had 1 Mo at 2.23 Å and 2 Cu at 2.29 Å (of which 1 Cu is now 2.89 Å away).", "These energies put the crystal 75 meV per atom above its competing phases of other formulas, so it is taken as level with them, which narrows the chemical potentials' range or fixes them.", "Where a closed shell's last filled and first empty orbitals lay close in energy and were at least partly localised, our DFT code relaxed it in r²SCAN+rVV10 both without spin and as a triplet. For the charge of −1, where they lay 0.24 eV apart, the triplet was then relaxed in VASP too, and there it lies 0.15 eV lower than the closed shell, and so takes its place. So the spin at −1 is unsure in r²SCAN+rVV10. No state with opposed spins and no net moment was sought.", "At a charge of 0 the defect can capture a hole from the valence-band top, which frees 1.02 eV. The atoms then move, by 3.2 amu^½ Å in mass-weighted distance, and give 0.12 eV to phonons, so the emission peaks at 0.90 eV. By the forces that set off that motion, the phonons' mean energy is 34 meV. That makes the band 0.15 eV wide at half its height in the cold, and 0.20 eV at 300 K. The classical barrier to capture and the Huang–Rhys factor are too sensitive to the small forces that were left on the initial structure to be given. Any error in HSE06's gap passes into these energies. Stiff modes rule the phonons' mean energy, and far softer ones the atoms' motion, so a Huang–Rhys factor made from that energy couldn't be trusted. In our tests in GaN, this method's emission peaks were 0.15 to 0.9 eV too low.", "Cl₂ is taken as no richer than at 1000 K and 1 bar, and all else is at 0 K. No growth is in equilibrium with so unstable a crystal. Its own atoms' chemical potentials are on average 0.08 eV higher than those that are used, and one element's may be many times that, which would shift the formation energies, but not the levels.", "The remaining notes are on the crystal's structure and ground state.", "Another structure of this formula, one built by analogy with a form of Cu₂WS₄, in space group I-42m, lies 7 meV per atom below the crystal."], "on_the_method": {"known_error": "Twenty donors' levels were 0.15 eV from measured ones on average, but the seven deeper than 0.1 eV were 0.4 off and the worst 1.4; formation energies were 0.5 eV off for Schottky and Frenkel pairs, nearly all in halides, and a like calculation of neutral oxygen vacancies was 0.8 eV off."}}, "run_times": {"this_property": ["Our DFT code, r²SCAN single point, 2 runs (7 atoms): 6 s (54 k-points) and 12 s (250 k-points) on 4 vCPUs (AMD EPYC).", "Our DFT code, r²SCAN single point with band energies, 2 runs (7 atoms, 54 k-points): 8 s (bands at 62 k-points) and 10 s (bands at 24 k-points) on 4 vCPUs (AMD EPYC).", "Our DFT code, HSE06 single point with band energies (7 atoms, 108 k-points, bands at 7 k-points): 61 s on 16 vCPUs (AMD EPYC).", "Our DFT code, r²SCAN single point with band energies (7 atoms, 128 k-points, bands at 4 k-points): 7 s on 4 vCPUs (Intel Xeon).", "Our DFT code, r²SCAN DFPT Γ-point phonons, permittivity and Born charges with their ground state (7 atoms, 96 k-points, further k-points of its own for the field's response): 15 s on 16 vCPUs (AMD EPYC).", "pydefect, finite-size charge corrections, 14 runs: 2 to 3 s each on 4 vCPUs (AMD EPYC), summing to 30 s.", "Our DFT code, r²SCAN+rVV10 relaxation of a supercell's atoms, to compare its spins, 2 runs (56 atoms, 1 k-point): 33 s (1 step) and 3.8 min (spin-polarised, 5 steps) on 4 vCPUs (Intel Xeon).", "Its runs, timed or not, include those on the perfect crystal, and any on an element, but not those behind its hull of competing phases."]}}